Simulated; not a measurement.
{"formula": "Rh14IrZn", "space_group": "Amm2", "property": "Bader charges", "method": {"name": "r²SCAN, with Bader's analysis of the density", "program": "our DFT code", "known_error": "In our tests on over 100 crystals, our DFT code's and VASP's mean charges of an element differed by 0.01 e in the median, and by about 0.3 e at most, in perchlorates, where our DFT code's match a calculation with all the electrons."}, "notes": ["Sites are numbered by element in the order of the structure's list, and are given only where an element's atoms differ by 0.05 e or more.", "A Bader charge is not an oxidation state: in a salt it's usually smaller, and in an alloy it also counts how the atoms share the space.", "Our own script averages the atoms' charges, and gives any maximum of the density on a bond between two like atoms of a non-metal or metalloid to those atoms.", "Electrons between the atoms, as in an electride, count as an atom's unless the density has a maximum there.", "The values leave out spin–orbit coupling."], "structure": {"cell": {"a": 8.767, "b": 5.382, "c": 9.321}, "sites": [["Rh", "2a", 0, 0, 0.0003], ["Rh", "2a", 0, 0, 0.5], ["Rh", "4c", 0.2496, 0, 0.1665], ["Rh", "4c", 0.2517, 0, 0.6673], ["Rh", "4d", 0, 0.2499, 0.2502], ["Rh", "4e", 0.5, 0.2483, 0.5847], ["Rh", "8f", 0.2519, 0.2495, 0.9163], ["Ir", "2b", 0.5, 0, 0.8318], ["Zn", "2b", 0.5, 0, 0.3333]], "relaxed_in": "r²SCAN", "starting_structure": "a calculated one from the Alexandria database"}, "values": {"mean_charges_e": {"Rh": -0.02, "Ir": -0.27, "Zn": 0.59}, "charges_of_unlike_sites_e": {"Rh1": 0.03, "Rh2": -0.04, "Rh3": -0.03, "Rh4": 0.01, "Rh5": -0.02, "Rh6": -0.06, "Rh7": -0.03}, "mean_basin_volumes_Å3": {"Rh": 13.9, "Ir": 15.8, "Zn": 9.9}}, "ground_state": {"method": "r²SCAN", "program": "our DFT code", "energy_above_hull_meV_per_atom": 36, "magnetic_order": "none"}, "run_times": {"this_property": ["Our DFT code, r²SCAN single point with Bader charges (16 atoms, 1,080 k-points): 39 s on 16 vCPUs (AMD EPYC)."]}}